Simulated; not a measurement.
{"material": "Al(111) on HfO₂(−111) (baddeleyite structure)", "family": "metal films on ceramics with which they would react", "design": {"metal": "Al(111)", "substrate": "HfO2(-111)"}, "interface": "Al(111) on HfO₂(−111) (baddeleyite structure)", "metal_structure": "fcc", "model": "A clean film on a clean face, at 0 K. It is strained to a common cell with at least six of its atoms to a layer, and never to a smaller one or a multiple of that, even where the two lattices match, so it usually meets the face at many different sites. The work of adhesion is the work to part them, or twice the metal's surface energy if that is less. The contact angle follows from it by the Young–Dupré equation.", "method": "r²SCAN+rVV10 with PAW at 450 eV, in the DFT code. The learned potential PET-MAD searched for the face's reconstruction and the film's placing, and DFT relaxed the lowest that it found, with the ceramic's lower half held and the film's outer layers rigid. There is no dipole correction. Each material's crystal and surface energy, and an insulator's band edges, were calculated once beforehand, and aren't among this design's timed runs.", "check_against_measurements": {"summary": "This method failed its check. On 45 pairs that would react, changes in the work of adhesion were 1.3 J/m² from those of liquid drops, mostly read at second hand, where 0.45 was allowed and predicting none gives 0.94. Under half of the large changes had the right sign. The drops' works were divided by 0.78, for temperature. A real drop lies on the products of its reaction, while this film lies on the unreacted crystal. The angle was not scored, and the height and any barrier are unchecked.", "properties": {}}, "work_of_adhesion_J_per_m2": 0.93, "work_to_part_J_per_m2": 0.93, "work_to_part_before_sides_relax_J_per_m2": 1.57, "work_to_part_by_PET_MAD_J_per_m2": 0.7, "given_back_as_sides_relax_J_per_m2": {"film": 0.23, "ceramic": 0.41}, "contact_angle_degrees": 96, "metal_surface_energy_J_per_m2": 1.03, "ceramic_surface_energy_mean_of_both_faces_J_per_m2": 1.49, "first_layer_above_highest_ceramic_atom_angstrom": 1.88, "first_layer_to_nearest_ceramic_atom": {"Al–O": {"least_angstrom": 1.83, "mean_angstrom": 2.7, "film_atoms": 13, "film_atoms_near_the_least": 5, "near_means_within_angstrom": 0.35}, "Al–Hf": {"least_angstrom": 3.05, "mean_angstrom": 3.36, "film_atoms": 13, "film_atoms_near_the_least": 9, "near_means_within_angstrom": 0.35}}, "in_the_top_angstrom_of_a_cell_of_the_bare_face": "4 O and 1 Hf", "area_angstrom2": 87.3, "film_principal_strains": [0.0434, -0.066], "angle_as_laid_between_film_shortest_in_plane_bond_and_face_shortest_repeat_degrees": 10.0, "k_mesh": [4, 2, 1], "electron_barrier_with_HSE06_edges_eV": 1.44, "ceramic_HSE06_gap_on_its_mesh_eV": 5.71, "barrier_range_over_the_middle_atoms_eV": 0.88, "barrier_definition": "The bulk's HSE06 conduction edge, lined up on the electrostatic potential at the slab's middle atoms, less the slab's r²SCAN+rVV10 Fermi level. The range is the span of those atoms' line-ups. That span is between single sites of a thin, relaxed slab, and isn't the mean's error. In 173 test designs the innermost atoms alone moved the mean by at most about 0.25 eV.", "bulk_HSE06_and_r2SCAN_edges_seconds_on_16_CPUs": 60, "crystals": ["HfO₂ is indexed in P21/c, with a = 5.092 Å, b = 5.184 Å, c = 5.259 Å, β = 99.3°, as DFT relaxed it."], "structure_relaxed_by_PET_MAD": {"cell_angstrom": [[3.222, 6.513, 0.0], [-10.182, 6.513, 0.0], [0.0, 0.0, 28.869]], "elements": ["O", "O", "O", "O", "O", "O", "Hf", "Hf", "O", "O", "Hf", "Hf", "Hf", "Hf", "O", "O", "Hf", "Hf", "O", "O", "O", "O", "O", "O", "O", "O", "O", "O", "O", "O", "Hf", "Hf", "O", "O", "Hf", "Hf", "Hf", "Hf", "O", "O", "Hf", "Hf", "O", "O", "O", "O", "O", "O", "O", "O", "O", "O", "O", "O", "Hf", "Hf", "O", "O", "Hf", "Hf", "Hf", "Hf", "O", "O", "Hf", "Hf", "O", "O", "O", "O", "O", "O", "Al", "Al", "Al", "Al", "Al", "Al", "Al", "Al", "Al", "Al", "Al", "Al", "Al", "Al", "Al", "Al", "Al", "Al", "Al", "Al", "Al", "Al", "Al", "Al", "Al", "Al", "Al", "Al", "Al", "Al", "Al", "Al", "Al", "Al", "Al", "Al", "Al", "Al", "Al", "Al", "Al", "Al", "Al", "Al", "Al", "Al", "Al", "Al", "Al", "Al", "Al", "Al"], "positions_angstrom": [[-1.777, 8.103, 5.5], [-8.479, 8.103, 5.5], [-2.051, 2.442, 5.941], [-5.531, 8.955, 5.941], [-3.516, 5.781, 6.031], [-6.996, 12.294, 6.031], [-0.054, 1.502, 6.378], [-3.534, 8.015, 6.378], [0.093, 3.618, 6.38], [-3.387, 10.131, 6.38], [-1.897, 4.388, 6.647], [-5.377, 10.902, 6.647], [1.404, 5.097, 6.925], [-5.298, 5.097, 6.925], [-0.534, 5.974, 6.684], [-7.236, 5.974, 6.684], [-0.424, 8.026, 6.936], [-7.126, 8.026, 6.936], [-3.848, 3.661, 7.434], [-7.328, 10.174, 7.434], [1.572, 7.061, 7.64], [-5.13, 7.061, 7.64], [-2.363, 7.959, 7.983], [-9.065, 7.959, 7.983], [-1.662, 4.091, 8.615], [-5.142, 10.605, 8.615], [1.119, 4.788, 8.985], [-5.583, 4.788, 8.985], [-0.148, 8.24, 9.221], [-6.85, 8.24, 9.221], [-3.614, 3.913, 9.527], [-7.094, 10.426, 9.527], [-3.41, 5.942, 9.63], [-6.89, 12.456, 9.63], [1.348, 6.828, 9.787], [-5.354, 6.828, 9.787], [-2.122, 7.497, 9.957], [-8.824, 7.497, 9.957], [-0.574, 1.873, 10.144], [-4.06, 8.399, 10.126], [-0.389, 3.891, 10.213], [-3.872, 10.414, 10.204], [-0.61, 6.074, 10.546], [-7.307, 6.091, 10.562], [-1.878, 9.538, 10.794], [-8.577, 9.508, 10.821], [-2.314, 3.766, 11.135], [-5.795, 10.295, 11.142], [1.58, 6.427, 11.833], [-5.117, 6.458, 11.833], [-2.375, 7.292, 12.137], [-9.059, 7.211, 12.223], [-0.128, 4.114, 12.366], [-3.613, 10.674, 12.35], [-0.409, 6.346, 12.656], [-7.056, 6.342, 12.685], [-0.225, 8.375, 12.977], [-6.912, 8.371, 12.938], [-2.131, 9.274, 12.87], [1.324, 2.714, 12.918], [-2.102, 3.448, 13.111], [-5.562, 9.916, 13.106], [-4.08, 4.277, 13.31], [-7.518, 10.745, 13.321], [2.809, 6.258, 13.441], [-3.825, 6.311, 13.414], [-0.62, 1.969, 13.755], [-3.969, 8.57, 13.795], [-1.91, 5.408, 13.719], [-5.272, 11.865, 13.931], [0.85, 6.174, 14.252], [-5.746, 6.333, 14.294], [-12.125, 17.356, 16.42], [-12.793, 19.911, 16.042], [-7.682, 14.906, 15.657], [-9.199, 16.89, 16.493], [-10.034, 19.424, 16.505], [-14.008, 15.398, 15.709], [-4.788, 11.539, 15.796], [-5.202, 14.166, 16.394], [-6.006, 16.762, 16.543], [-9.804, 12.804, 15.998], [-11.302, 14.913, 16.385], [-6.454, 9.539, 16.429], [-7.257, 12.282, 16.59], [-12.393, 15.983, 18.744], [-13.201, 18.514, 18.654], [-8.701, 13.018, 18.752], [-9.518, 15.485, 18.758], [-10.363, 17.994, 18.793], [-11.192, 20.519, 18.729], [-4.977, 10.012, 18.67], [-5.77, 12.536, 18.772], [-6.669, 15.019, 18.666], [-7.503, 17.526, 18.727], [-11.531, 13.49, 18.711], [-3.773, 14.512, 18.733], [-7.805, 10.515, 18.812], [-12.822, 14.482, 21.066], [-13.645, 16.988, 21.066], [-9.153, 11.476, 21.066], [-9.976, 13.981, 21.066], [-10.799, 16.486, 21.066], [-11.622, 18.992, 21.066], [-5.485, 8.47, 21.066], [-6.308, 10.975, 21.066], [-7.131, 13.48, 21.066], [-7.954, 15.986, 21.066], [-8.777, 18.491, 21.066], [-4.285, 12.979, 21.066], [-5.108, 15.484, 21.066], [-12.022, 17.488, 23.369], [-12.845, 19.994, 23.369], [-8.354, 14.482, 23.369], [-9.177, 16.988, 23.369], [-10.0, 19.493, 23.369], [-14.044, 15.484, 23.369], [-4.685, 11.476, 23.369], [-5.508, 13.981, 23.369], [-6.331, 16.486, 23.369], [-10.376, 12.478, 23.369], [-11.199, 14.983, 23.369], [-6.708, 9.472, 23.369], [-7.531, 11.977, 23.369]]}, "structure_relaxed_by_DFT": {"cell_angstrom": [[3.222, 6.513, 0.0], [-10.182, 6.513, 0.0], [0.0, 0.0, 28.869]], "elements": ["O", "O", "O", "O", "O", "O", "Hf", "Hf", "O", "O", "Hf", "Hf", "Hf", "Hf", "O", "O", "Hf", "Hf", "O", "O", "O", "O", "O", "O", "O", "O", "O", "O", "O", "O", "Hf", "Hf", "O", "O", "Hf", "Hf", "Hf", "Hf", "O", "O", "Hf", "Hf", "O", "O", "O", "O", "O", "O", "O", "O", "O", "O", "O", "O", "Hf", "Hf", "O", "O", "Hf", "Hf", "Hf", "Hf", "O", "O", "Hf", "Hf", "O", "O", "O", "O", "O", "O", "Al", "Al", "Al", "Al", "Al", "Al", "Al", "Al", "Al", "Al", "Al", "Al", "Al", "Al", "Al", "Al", "Al", "Al", "Al", "Al", "Al", "Al", "Al", "Al", "Al", "Al", "Al", "Al", "Al", "Al", "Al", "Al", "Al", "Al", "Al", "Al", "Al", "Al", "Al", "Al", "Al", "Al", "Al", "Al", "Al", "Al", "Al", "Al", "Al", "Al", "Al", "Al"], "positions_angstrom": [[-1.777, 8.103, 5.5], [-8.479, 8.103, 5.5], [-2.051, 2.442, 5.941], [-5.531, 8.955, 5.941], [-3.516, 5.781, 6.031], [-6.996, 12.294, 6.031], [-0.054, 1.502, 6.378], [-3.534, 8.015, 6.378], [0.093, 3.618, 6.38], [-3.387, 10.131, 6.38], [-1.897, 4.388, 6.647], [-5.377, 10.902, 6.647], [1.404, 5.097, 6.925], [-5.298, 5.097, 6.925], [-0.534, 5.974, 6.684], [-7.236, 5.974, 6.684], [-0.424, 8.026, 6.936], [-7.126, 8.026, 6.936], [-3.848, 3.661, 7.434], [-7.328, 10.174, 7.434], [1.572, 7.061, 7.64], [-5.13, 7.061, 7.64], [-2.363, 7.959, 7.983], [-9.065, 7.959, 7.983], [-1.662, 4.091, 8.615], [-5.142, 10.605, 8.615], [1.119, 4.788, 8.985], [-5.583, 4.788, 8.985], [-0.148, 8.24, 9.221], [-6.85, 8.24, 9.221], [-3.614, 3.913, 9.527], [-7.094, 10.426, 9.527], [-3.41, 5.942, 9.63], [-6.89, 12.456, 9.63], [1.348, 6.828, 9.787], [-5.354, 6.828, 9.787], [-2.122, 7.497, 9.957], [-8.824, 7.497, 9.957], [-0.588, 1.868, 10.104], [-4.074, 8.398, 10.094], [-0.382, 3.876, 10.238], [-3.866, 10.41, 10.222], [-0.628, 6.068, 10.513], [-7.321, 6.088, 10.526], [-1.892, 9.534, 10.76], [-8.596, 9.502, 10.782], [-2.316, 3.762, 11.102], [-5.796, 10.307, 11.113], [1.568, 6.37, 11.783], [-5.131, 6.404, 11.783], [-2.405, 7.297, 12.106], [-9.092, 7.197, 12.185], [-0.143, 4.059, 12.353], [-3.623, 10.643, 12.325], [-0.417, 6.337, 12.635], [-7.08, 6.328, 12.677], [-0.228, 8.364, 12.838], [-6.922, 8.356, 12.788], [-2.143, 9.262, 12.907], [1.309, 2.68, 12.977], [-2.121, 3.425, 13.097], [-5.583, 9.877, 13.084], [-4.093, 4.271, 13.254], [-7.542, 10.723, 13.267], [2.804, 6.228, 13.414], [-3.834, 6.302, 13.376], [-0.713, 1.908, 13.717], [-4.028, 8.544, 13.752], [-1.928, 5.398, 13.654], [-5.298, 11.828, 13.888], [0.814, 6.153, 14.213], [-5.773, 6.36, 14.243], [-12.076, 17.381, 16.282], [-12.799, 19.928, 15.995], [-7.823, 14.82, 15.606], [-9.08, 17.0, 16.384], [-9.954, 19.491, 16.381], [-14.006, 15.42, 15.657], [-4.773, 11.512, 15.771], [-5.261, 14.138, 16.171], [-6.028, 16.671, 16.361], [-9.933, 12.667, 15.957], [-11.175, 14.978, 16.169], [-6.526, 9.526, 16.285], [-7.302, 12.224, 16.511], [-12.418, 15.964, 18.578], [-13.203, 18.507, 18.539], [-8.733, 13.022, 18.63], [-9.522, 15.501, 18.622], [-10.378, 18.0, 18.67], [-11.222, 20.517, 18.589], [-4.99, 10.012, 18.537], [-5.771, 12.527, 18.666], [-6.709, 14.982, 18.472], [-7.466, 17.536, 18.62], [-11.519, 13.503, 18.583], [-3.817, 14.506, 18.594], [-7.832, 10.508, 18.689], [-12.805, 14.468, 20.93], [-13.628, 16.973, 20.93], [-9.137, 11.462, 20.93], [-9.96, 13.967, 20.93], [-10.783, 16.472, 20.93], [-11.606, 18.977, 20.93], [-5.468, 8.456, 20.93], [-6.291, 10.961, 20.93], [-7.114, 13.466, 20.93], [-7.937, 15.971, 20.93], [-8.76, 18.476, 20.93], [-4.269, 12.965, 20.93], [-5.092, 15.47, 20.93], [-12.006, 17.474, 23.234], [-12.828, 19.979, 23.234], [-8.337, 14.468, 23.234], [-9.16, 16.973, 23.234], [-9.983, 19.478, 23.234], [-14.028, 15.47, 23.234], [-4.669, 11.462, 23.234], [-5.492, 13.967, 23.234], [-6.315, 16.472, 23.234], [-10.36, 12.464, 23.234], [-11.183, 14.969, 23.234], [-6.691, 9.458, 23.234], [-7.514, 11.963, 23.234]]}, "notes_on_the_results": {"warnings": ["By PET-MAD's energies of known phases, these two would react, by 0.17 eV an atom. This is their contact before any new phase has grown."]}, "run_times": ["search of a film's placings with PET-MAD (124 atoms): 70 s on 16 vCPUs (Intel Xeon).", "r²SCAN+rVV10 relaxation of a slab, 5 runs (52 to 124 atoms): 44 to 489 s each on 16 vCPUs (Intel Xeon).", "r²SCAN+rVV10 levels of a slab (124 atoms): 52 s on 16 vCPUs (AMD EPYC)."]}